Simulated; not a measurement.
{"defect": "interstitial H", "place": "3.9 Å into the Ge from interface 1, the upper (001) face of Ge under HfO₂", "stack": "HfO₂ on Ge(001)", "series": ["interstitial H in a stack of HfO₂ on Ge(001), by its depth at interface 1, the upper (001) face of Ge under HfO₂"], "model": "The clean cell has 215 atoms and is 11.4 × 11.4 Å in the plane. It repeats 15 Å of Ge and 13 Å of amorphous HfO₂, with no vacuum. The cell is a periodic stack of 15 Å of Ge(001), at its own r²SCAN lattice in the plane, and 13 Å of amorphous HfO₂, of about 10.0 g/cm³. The channel's two faces have 24 Ge–O and 4 Ge–H bonds, and 2 Ge–Ge between their own atoms. The film has just enough oxygen to close every shell. The learned potentials NEP89 and PET-MAD melted the film and cooled it over about 160 ps, with restraints that kept the faces' chosen bonds, the layers and a small dipole, and kept it from crystallising. It was chosen from several such quenches for a clean gap and a weak field in the channel, in r²SCAN. r²SCAN made and undid 12 defects in it, to let it settle, and relaxed its atoms and its period. A real interface has many local structures, and this is only one model.", "method": "Plane-wave PAW DFT in our DFT code, with waves that fade out about a cutoff of 510 eV and end at 561, the one k-point (¼, ¼, ¼) and 0.01 eV of Gaussian smearing. The meta-GGA r²SCAN and the screened hybrid HSE06 each relaxed all the atoms, at a fixed lattice. The learned potential PET-MAD, which knows no charge, relaxed 64 starts near this site and proposed 20 forms. Rough neutral single points, and then the relaxed states' orbitals, suggested which charges could be stable with the Fermi level between about -0.2 and 1.2 eV on HSE06's scale below. No charge past ±4 was tried, nor past ±2 in a cell that differs from the clean one only by an O atom or an added H. r²SCAN relaxed the likeliest forms, and some that were built by rule, with the charge +1, 0 or −1. In each charge that it held, it also relaxed any new form among the lowest two that another learned potential found from those forms and 32 or more distortions. That search had two rounds, whose starts and forms are counted together, repeats included. The second had more and other distortions, and handed up to twice as many forms to r²SCAN. In the end each charge's Gaussian was moved across the layers from the defect's centre, by its fitted dipole over that charge and by 4 Å at most. The dipole was fitted again there, and that correction is the one used unless it gave a lower energy. The forms were then ranked again. HSE06 relaxed the lowest of them and further starts, with the charge +1, 0 or −1. Each charge's lowest state was then solved again, in every functional, with a free spin and a search for lower electronic states. A charge counts only if it stays at the defect. Its periodic images are removed by this study's own solution of Komsa and Pasquarello's model, with a Gaussian charge and a fitted dipole between layers of calculated permittivity, lined up at the far atoms. As a check, HSE06 relaxed each state again in a cell of twice the area, without that search. A layer's band edges are calculated apart, in the same functional on a k-mesh, and lined up by the potential at its inner atoms. They are the bulk material's, and lack a thin layer's confinement, though a monolayer's are those of the lone sheet. A crystal's have r²SCAN's shift from spin–orbit coupling, which nothing else has, and a glass's lie in the tails of its bands. No energy has vibrations or temperature.", "known_errors": "Against 10 measured levels of dangling bonds at Si and SiC under SiO₂, HSE06 was 0.58 eV off on average (28% of the gap). That failed our check, as it did no better between like cases than predicting no change. On Si its +1/0 levels were on average 0.31 eV too low (28%), and its 0/−1 levels 0.13 eV too high (12%). On SiC those of a C adatom over a second-layer C, which may not be the measured centre, were 2.01 eV too high (62%). Against 46 measured levels of main-group defects in bulk crystals, placed in the middle of such stacks' channels, HSE06 gave a value for 43, and was 0.13 eV off on average (7% of the gap). That missed our marks, but beat predicting no change between like cases. Against 24 measured levels of transition metals placed likewise, HSE06 was 0.18 eV off on average (13% of the gap). That passed our check. Against 9 measured levels in insulators, which are less surely assigned, HSE06 gave a value for 7, and was 0.54 eV off on average (8% of the insulator's calculated gap), mostly too low. That missed our marks, but beat predicting no change between like cases. Against 36 measured valence offsets at insulators, HSE06 was 0.73 eV off on average (36% of their size), mostly too low. That missed our marks, but beat predicting no change between like cases. HSE06's isotropic hyperfine couplings were a median of 22% from 9 measured ones. That missed our marks, but beat predicting no change between like cases. This stack's HSE06 barrier for holes from Ge into amorphous HfO₂, as a mean over its interfaces, is 0.86 eV (32%) under the median of 6 laboratories' measurements, which span 0.6 eV. This stack's HSE06 barrier for electrons from Ge into amorphous HfO₂, as a mean over its interfaces, is 1.05 eV (53%) over the median of 3 laboratories' measurements. A 4×4 k-mesh moved r²SCAN's formation energies of seven defects by up to 0.03 eV (about 1%) in a stack on Si that is 12 Å wide, and a Si vacancy's by 0.18 eV (about 5%) in one of 11 Å. The search for forms had one round unless the method says two, and it can miss a lower one, above all in a glass. After one round, a harder search put some charge over 0.1 eV lower in r²SCAN in 18 of 70 random defects, by 0.55 eV on average (19% of those formation energies) and up to 1.3. After two, a third round did so in 8 of 50 others, by 0.47 eV on average (23% of those formation energies) and up to 1.0. A state with fewer than two unpaired electrons had our DFT code's light search for lower electronic states, and its standard one lowered none of 180 such states. In 139 defects, VASP's r²SCAN levels on the same structures differed by 0.02 eV on average (0.8% of the first layer's HSE06 gap).", "notes": ["In HSE06 these atoms have left their sites in the clean stack, by up to 2.3 Å: in charge +1, Ge75 and Ge84. The energies and levels of such a charge include that rearrangement.", "In HSE06's charge +1 the atoms that have moved or rebonded reach nearly or right across the cell, so that form may need its own periodic images. A cell of twice the area gave no check of it.", "In charge +1 it lies 2.5 Å into the Ge from interface 1, the upper (001) face of Ge under HfO₂.", "In charge −1 it lies 2.4 Å into the Ge from interface 1, the upper (001) face of Ge under HfO₂.", "At a level outside the gap of Ge, one of the two charges would in time give its carrier to those bands. It stays at the defect here, since this thin cell's gap is wider or its own atoms hold it.", "In the cell of twice the area, the stack rearranged far from the defect in charge 0 and −1, so that gives no check."], "conventions": "Edges, levels and orbitals count from each functional's own valence edge of Ge, where that layer comes nearest to the defect. A formation energy has the Fermi level there, and exchanges atoms with H₂ molecules. Atoms keep their numbers in the clean stack. The near atoms' places count from the defect's centre, with z across the layers. Each is at its periodic image nearest that, so a bond may cross the cell's edge. An IAO charge is an atom's charge in our DFT code's intrinsic atomic orbitals. A distortion includes any shift of whole layers against each other, which so small a cell can exaggerate.", "band_edges_eV": {"HSE06": {"Ge": {"valence": 0.0, "conduction": 0.67}, "amorphous HfO₂": {"valence": -1.84, "conduction": 3.71}}, "HISS": {"Ge": {"valence": 0.0, "conduction": 0.93}, "amorphous HfO₂": {"valence": -2.15, "conduction": 4.2}}, "TASK": {"Ge": {"valence": 0.0, "conduction": 0.73}, "amorphous HfO₂": {"valence": -1.41, "conduction": 3.9}}, "r²SCAN": {"Ge": {"valence": 0.0, "conduction": 0.26}, "amorphous HfO₂": {"valence": -1.3, "conduction": 3.14}}, "G₀W₀ from HSE06, in the bulk crystal, on HSE06's scale, with no like correction to the defect's levels": {"known_error": "G₀W₀'s edges aren't shown to be better than the hybrids'.", "Ge": {"valence": -0.51, "conduction": 0.27}}}, "lowest held charges as the Fermi level rises through the gap of Ge": {"HSE06": ["+1"], "HISS": ["+1"], "TASK": ["+1"], "r²SCAN": ["+1"]}, "charge_transition_levels": [{"charges": "+1/0", "against Ge": {"over the conduction edge": ["HSE06", "HISS", "TASK", "r²SCAN"]}, "in_HSE06": {"both_charges_can_be_the_lowest": false, "note": "The two charges differ in their bonds, so the distortion and any relaxation energy include that rebonding, which may have a barrier.", "from the edges of Ge, eV": {"under_conduction": -2.01}, "from the edges of amorphous HfO₂, eV": {"over_valence": 4.51, "under_conduction": 1.04}, "at the fixed atoms of charge 0": {"vertical_level_eV": 0.32, "relaxation_energy_eV": 2.35}}}, {"charges": "+1/−1", "against Ge": {"over the conduction edge": ["HSE06", "HISS", "TASK", "r²SCAN"]}, "in_HSE06": {"both_charges_can_be_the_lowest": true, "note": "The two charges differ in their bonds, so the distortion and any relaxation energy include that rebonding, which may have a barrier.", "from the edges of Ge, eV": {"under_conduction": -0.82}, "from the edges of amorphous HfO₂, eV": {"over_valence": 3.32, "under_conduction": 2.23}}}, {"charges": "0/−1", "eV": {"HSE06": 0.3, "HISS": 0.68, "TASK": 0.2, "r²SCAN": 0.06}, "against Ge": {"in the gap": ["HSE06", "HISS", "TASK", "r²SCAN"]}, "in_HSE06": {"both_charges_can_be_the_lowest": false, "note": "The two charges differ in their bonds, so the distortion and any relaxation energy include that rebonding, which may have a barrier.", "from the edges of Ge, eV": {"over_valence": 0.3, "under_conduction": 0.37}, "from the edges of amorphous HfO₂, eV": {"over_valence": 2.14, "under_conduction": 3.42}}}], "charge_states": [{"charge": "+1", "in_HSE06": {"net_spin_moment_mu_B": 0, "atoms": [{"atom": "H216", "bonds_angstrom": {"Ge67": 1.556}, "iao_charge": -0.04}, {"atom": "Ge66", "bonds_angstrom": {"Ge57": 2.477, "Ge74": 2.478, "Ge60": 2.495}, "bond_angles_degrees": [95.9, 98.6, 98.8], "iao_charge": -0.19, "iao_charge_in_the_clean_stack": -0.01}, {"atom": "Ge75", "bonds_angstrom": {"O89": 1.869, "O172": 1.911, "O90": 1.929, "Ge81": 2.716}, "bond_angles_degrees": [85.5, 90.8, 96.6, 98.8, 108.1, 152.6], "iao_charge": 0.96, "iao_charge_in_the_clean_stack": -0.13}, {"atom": "Ge67", "bonds_angstrom": {"H216": 1.556, "Ge80": 2.436, "Ge59": 2.441, "Ge64": 2.468}, "bond_angles_degrees": [106.3, 107.7, 109.1, 109.5, 112.0, 112.1], "iao_charge": 0.06, "iao_charge_in_the_clean_stack": 0.01}, {"atom": "Ge84", "bonds_angstrom": {"O95": 1.764, "O181": 1.798, "O210": 1.812, "Ge76": 2.443}, "bond_angles_degrees": [89.3, 90.7, 102.9, 108.2, 118.8, 139.9], "iao_charge": 1.14, "iao_charge_in_the_clean_stack": 0.91}, {"atom": "Ge81", "bonds_angstrom": {"O92": 1.814, "Ge78": 2.707, "Ge75": 2.716}, "bond_angles_degrees": [87.6, 96.1, 108.8], "iao_charge": 0.42}, {"atom": "O89", "bonds_angstrom": {"Ge82": 1.845, "Ge75": 1.869, "Hf137": 2.308}, "bond_angles_degrees": [98.7, 125.3, 125.9], "iao_charge": -0.8, "iao_charge_in_the_clean_stack": -0.81}, {"atom": "O90", "bonds_angstrom": {"Ge85": 1.86, "Ge75": 1.929, "Hf188": 2.217}, "bond_angles_degrees": [98.6, 117.7, 131.9], "iao_charge": -0.78, "iao_charge_in_the_clean_stack": -0.79}], "new_bonds_angstrom": {"Ge67–H216": 1.56, "Ge75–O89": 1.87, "Ge75–O90": 1.93, "Ge75–O172": 1.91, "Ge84–O181": 1.8, "Ge84–O210": 1.81, "O92–Hf145": 2.7, "Hf131–O198": 2.34}, "broken_bonds_angstrom": {"Ge66–Ge75": 3.35, "Ge67–Ge75": 4.86, "Ge75–Ge84": 3.82, "Ge81–O89": 3.74, "O93–Hf137": 3.59, "Hf119–O125": 2.93, "Hf119–O190": 3.46, "Hf128–O196": 3.06, "O176–Hf199": 2.97}, "largest_move_of_a_host_atom_angstrom": {"within 5 Å": 2.34, "beyond": 0.99}, "included_correction_for_periodic_images_eV": -0.42, "near_atoms_angstrom": {"Ge67": [-0.77, 0.53, 0.56], "Ge59": [0.66, -0.87, -0.84], "H216": [0.19, 1.42, 1.41], "Ge80": [-2.16, -0.9, 1.96], "Ge64": [-2.2, 2.03, -0.78], "Ge52": [2.09, 0.57, -2.23], "Ge68": [2.0, -2.34, 0.62], "Ge51": [-0.73, -2.3, -2.25], "Ge66": [1.84, 3.23, 0.8], "Ge60": [3.4, 2.05, -0.76], "Ge49": [-0.77, 3.4, -2.27], "Ge76": [3.59, -0.98, 1.91], "Ge43": [0.64, 1.93, -3.66], "Ge72": [-3.55, -2.23, 0.42], "Ge56": [-3.59, 0.61, -2.25], "Ge73": [0.6, -3.8, 2.02], "Ge81": [-1.28, 2.46, 3.72], "Ge57": [0.73, 4.71, -0.84], "Ge84": [3.06, -0.29, 4.19], "Ge75": [1.33, 3.1, 4.11], "O95": [1.9, 0.7, 5.07], "Ge78": [-1.89, 4.64, 2.23], "O90": [3.21, 2.71, 4.04], "O181": [2.55, 5.11], "Ge74": [3.41, 4.94, 1.66], "O92": [-1.56, 2.85, 5.47], "Ge82": [2.18, -5.14, 3.35], "Ge85": [4.63, 3.54, 3.16], "O172": [1.32, 2.9, 6.01], "O89": [1.43, 4.94, 4.45], "O210": [4.39, 0.39, 5.23], "Hf188": [3.51, 2.15, 6.17], "Hf137": [1.69, 4.85, 6.75]}}, "higher_forms_without_the_electronic_search": {"r²SCAN": [{"eV_higher": 0.62, "net_spin_moment_mu_B": 0, "new_bonds_angstrom": {"Ge75–H216": 1.57, "Ge84–O181": 1.81, "Ge84–O210": 1.8, "Hf166–O173": 2.62}, "broken_bonds_angstrom": {"Ge75–Ge84": 4.44, "Ge84–O90": 2.83, "O93–Hf137": 3.38}}, {"eV_higher": 0.75, "net_spin_moment_mu_B": 0, "new_bonds_angstrom": {"Ge66–H216": 1.58, "Ge75–O90": 2.04, "Ge75–O95": 1.98, "Ge84–O181": 1.78, "Ge84–O210": 1.81, "O103–Hf199": 2.69, "Hf166–O173": 2.63}, "broken_bonds_angstrom": {"Ge66–Ge75": 3.25, "Ge67–Ge75": 3.26, "Ge75–Ge84": 2.91, "Ge84–O90": 3.02, "O93–Hf137": 3.37, "O95–Hf188": 2.87, "Hf119–O190": 3.05, "Hf128–O196": 2.95}}, {"eV_higher": 2.02, "net_spin_moment_mu_B": 0, "new_bonds_angstrom": {"Ge64–H216": 1.68, "Ge67–H216": 1.67, "O103–Hf199": 2.53, "Hf131–O198": 2.29, "Hf162–O178": 2.74, "Hf166–O173": 2.44}, "broken_bonds_angstrom": {"Ge64–Ge67": 3.34, "O93–Hf137": 3.34, "O111–Hf160": 3.08, "Hf119–O125": 2.9, "Hf119–O192": 3.11, "Hf153–O198": 2.98, "O176–Hf199": 2.98}}, {"eV_higher": 2.06, "net_spin_moment_mu_B": 0, "new_bonds_angstrom": {"Ge59–H216": 1.68, "Ge67–H216": 1.66, "O103–Hf199": 2.54, "Hf131–O198": 2.29, "Hf162–O178": 2.73, "Hf166–O173": 2.44}, "broken_bonds_angstrom": {"Ge59–Ge67": 3.34, "O93–Hf137": 3.37, "O111–Hf160": 3.07, "Hf119–O125": 2.88, "Hf119–O192": 3.09, "Hf153–O198": 2.98, "O176–Hf199": 2.98}}, {"eV_higher": 2.16, "net_spin_moment_mu_B": 0, "new_bonds_angstrom": {"Ge64–H216": 1.68, "Ge67–H216": 1.67}, "broken_bonds_angstrom": {"Ge64–Ge67": 3.35}}]}}, {"charge": "0", "formation_energy_eV": {"r²SCAN": 1.4}, "in_HSE06": {"net_spin_moment_mu_B": 1, "atoms": [{"atom": "H216", "bonds_angstrom": {"Ge59": 1.682, "Ge67": 1.713}, "bond_angles_degrees": [177.5], "iao_charge": -0.07}, {"atom": "Ge67", "bonds_angstrom": {"H216": 1.713, "Ge64": 2.443, "Ge75": 2.446, "Ge80": 2.45}, "bond_angles_degrees": [96.1, 98.9, 100.8, 113.9, 116.0, 123.3], "iao_charge": 0.01, "iao_charge_in_the_clean_stack": 0.01}, {"atom": "Ge59", "bonds_angstrom": {"H216": 1.682, "Ge68": 2.402, "Ge51": 2.416, "Ge52": 2.427}, "bond_angles_degrees": [99.3, 102.2, 107.8, 114.0, 114.7, 116.3], "iao_charge": 0.03, "iao_charge_in_the_clean_stack": 0.0}, {"atom": "O93", "bonds_angstrom": {"Ge82": 1.708, "Hf214": 2.066}, "bond_angles_degrees": [142.5], "iao_charge": -0.8, "iao_charge_in_the_clean_stack": -0.8}, {"atom": "Hf137", "bonds_angstrom": {"O167": 2.015, "O172": 2.015, "O115": 2.046, "O211": 2.048, "O186": 2.091, "O89": 2.502}, "iao_charge": 1.53, "iao_charge_in_the_clean_stack": 1.56}, {"atom": "O111", "bonds_angstrom": {"Hf129": 1.992, "Hf142": 2.049}, "bond_angles_degrees": [159.9], "iao_charge": -0.78, "iao_charge_in_the_clean_stack": -0.79}, {"atom": "Hf160", "bonds_angstrom": {"O176": 1.993, "O183": 2.015, "O208": 2.033, "O156": 2.065, "O207": 2.26, "O184": 2.299}, "iao_charge": 1.55, "iao_charge_in_the_clean_stack": 1.55}, {"atom": "Hf119", "bonds_angstrom": {"O159": 2.005, "O195": 2.037, "O204": 2.062, "O148": 2.125, "O151": 2.234, "O190": 2.265}, "iao_charge": 1.56, "iao_charge_in_the_clean_stack": 1.56}], "new_bonds_angstrom": {"Ge59–H216": 1.68, "Ge67–H216": 1.71, "O103–Hf199": 2.56, "Hf131–O198": 2.27, "Hf162–O178": 2.74, "Hf166–O173": 2.47}, "broken_bonds_angstrom": {"Ge59–Ge67": 3.39, "O93–Hf137": 3.35, "O111–Hf160": 3.08, "Hf119–O125": 2.94, "Hf119–O192": 3.14, "Hf153–O198": 2.98, "O176–Hf199": 3.02}, "largest_move_of_a_host_atom_angstrom": {"within 5 Å": 0.51, "beyond": 0.68}, "hirshfeld_spins": {"Ge67": 0.27, "Ge59": 0.22}, "hyperfine_couplings_MHz": [{"atom": "Ge59", "isotope": "Ge-73", "isotropic": -112.0, "principal_values": [-139.1, -98.6, -98.5]}, {"atom": "Ge67", "isotope": "Ge-73", "isotropic": -80.6, "principal_values": [-113.5, -64.3, -63.9]}, {"atom": "H216", "isotope": "H-1", "isotropic": -71.0, "principal_values": [-89.5, -89.4, -34.1]}, {"atom": "Ge70", "isotope": "Ge-73", "isotropic": -47.5, "principal_values": [-48.2, -47.6, -46.6]}], "localised_orbitals": [{"eV": 0.38, "spin": "up", "filling": 1.0, "share_on_the_near_atoms": 0.64, "largest_shares": {"Ge67": 0.2, "Ge59": 0.16, "H216": 0.12}}], "included_correction_for_periodic_images_eV": -0.01, "near_atoms_angstrom": {"H216": [0.0, 0.0, 0.0], "Ge59": [0.87, -1.01, -1.03], "Ge67": [-0.94, 0.99, 1.03], "Ge64": [-2.16, 2.14, -0.74], "Ge68": [2.09, 0.61], "Ge80": [-2.24, -0.76, 2.15], "Ge52": [2.15, 0.57, -2.34], "Ge75": [0.81, 2.29, 2.15], "Ge51": [-0.73, -2.29, -2.32], "Ge76": [3.44, -0.78, 1.99], "Ge66": [2.1, 3.47, 0.45], "Ge72": [-3.53, -2.1, 0.48], "Ge60": [3.51, 2.0, -0.89], "Ge49": [-0.73, 3.42, -2.3], "Ge73": [0.6, -3.66, 1.99], "Ge56": [-3.53, 0.66, -2.22], "Ge43": [0.68, 1.96, -3.7], "Ge82": [1.96, -5.16, 3.38], "O89": [0.89, 5.06, 4.37], "O93": [3.12, -4.53, 4.47], "O172": [1.4, 2.88, 6.35], "Hf214": [3.32, -3.29, 6.11], "O148": [-2.12, 0.83, 7.78], "O211": [1.61, -4.47, 6.67], "O186": [3.6, 4.23, 6.21], "O151": [-2.16, 3.1, 7.46], "Hf137": [1.67, 4.84, 6.74], "O115": [-0.25, 4.85, 7.44], "O190": [-0.12, 2.49, 8.79], "Hf119": [-2.25, 9.46], "O167": [2.1, 4.65, 8.7], "O195": [-4.19, 2.43, 8.92], "O159": [0.54, 10.61], "O208": [-4.21, -2.25, 10.07], "O207": [4.64, -1.99, 10.19], "O204": [-1.37, 3.17, 11.01], "O156": [-3.98, -4.65, 10.74], "Hf160": [-5.32, -3.25, 11.45], "O183": [4.58, -4.64, 11.42], "O184": [-5.38, -1.04, 12.1], "Hf129": [3.0, -4.54, 12.79], "O176": [-4.83, -3.14, 13.38], "O111": [3.96, -3.06, 13.72], "Hf142": [5.36, -1.07, -13.76]}}, "higher_forms_without_the_electronic_search": {"HSE06": [{"eV_higher": 0.05, "net_spin_moment_mu_B": 1, "new_bonds_angstrom": {"Ge75–H216": 1.62, "O103–Hf199": 2.77, "O125–Hf202": 2.34, "Hf131–O198": 2.24}, "broken_bonds_angstrom": {"O93–Hf137": 3.3, "Hf119–O190": 3.38, "O150–Hf202": 2.95, "O151–Hf177": 2.93, "O176–Hf199": 2.86}}, {"eV_higher": 0.08, "net_spin_moment_mu_B": 1, "broken_bonds_angstrom": {"Ge64–Ge67": 3.4}}], "r²SCAN": [{"eV_higher": 0.04, "net_spin_moment_mu_B": 1, "new_bonds_angstrom": {"Ge64–H216": 1.69}, "broken_bonds_angstrom": {"Ge64–Ge67": 3.39}}, {"eV_higher": 0.08, "net_spin_moment_mu_B": 1, "new_bonds_angstrom": {"Ge75–H216": 1.61, "O103–Hf199": 2.52, "Hf131–O198": 2.3, "Hf162–O178": 2.73, "Hf166–O173": 2.45}, "broken_bonds_angstrom": {"Ge75–Ge81": 3.0, "O93–Hf137": 3.39, "O111–Hf160": 3.09, "Hf119–O125": 2.85, "Hf119–O192": 3.1, "Hf153–O198": 2.96, "O176–Hf199": 2.99}}, {"eV_higher": 0.13, "net_spin_moment_mu_B": 1, "new_bonds_angstrom": {"Ge75–H216": 1.61, "O92–Hf122": 2.47, "O103–Hf199": 2.57, "O125–Hf202": 2.4, "Hf131–O198": 2.29, "Hf162–O178": 2.66, "Hf166–O173": 2.5}, "broken_bonds_angstrom": {"O93–Hf137": 3.31, "Hf119–O125": 2.84, "O150–Hf202": 2.94, "Hf153–O198": 3.1, "O176–Hf199": 2.86}}, {"eV_higher": 0.51, "net_spin_moment_mu_B": 1, "new_bonds_angstrom": {"Ge64–H216": 1.65}}, {"eV_higher": 0.56, "net_spin_moment_mu_B": 1, "new_bonds_angstrom": {"Ge67–H216": 1.66}}]}}, {"charge": "−1", "formation_energy_eV": {"HSE06": 1.78, "HISS": 2.16, "r²SCAN": 1.46}, "in_HSE06": {"net_spin_moment_mu_B": 0, "atoms": [{"atom": "H216", "bonds_angstrom": {"Ge75": 1.753}, "iao_charge": -0.15}, {"atom": "O93", "bonds_angstrom": {"Ge82": 1.712, "Hf214": 2.063}, "bond_angles_degrees": [139.7], "iao_charge": -0.8, "iao_charge_in_the_clean_stack": -0.8}, {"atom": "Hf137", "bonds_angstrom": {"O167": 2.021, "O172": 2.036, "O211": 2.043, "O186": 2.065, "O115": 2.077, "O89": 2.377}, "iao_charge": 1.53, "iao_charge_in_the_clean_stack": 1.56}, {"atom": "Hf119", "bonds_angstrom": {"O195": 1.997, "O159": 2.007, "O192": 2.043, "O204": 2.078, "O151": 2.093}, "iao_charge": 1.57, "iao_charge_in_the_clean_stack": 1.56}, {"atom": "O125", "bonds_angstrom": {"Hf153": 2.033, "Hf166": 2.233, "Hf202": 2.284, "Hf122": 2.764}, "bond_angles_degrees": [80.8, 92.0, 94.1, 107.4, 138.4, 154.9], "iao_charge": -0.8, "iao_charge_in_the_clean_stack": -0.79}, {"atom": "O150", "bonds_angstrom": {"Hf131": 1.947, "Hf205": 1.966}, "bond_angles_degrees": [172.7], "iao_charge": -0.74, "iao_charge_in_the_clean_stack": -0.8}, {"atom": "Hf202", "bonds_angstrom": {"O198": 2.02, "O113": 2.094, "O156": 2.109, "O208": 2.134, "O146": 2.14, "O175": 2.246, "O125": 2.284}, "iao_charge": 1.52, "iao_charge_in_the_clean_stack": 1.49}, {"atom": "Hf153", "bonds_angstrom": {"O125": 2.033, "O156": 2.054, "O178": 2.085, "O192": 2.11, "O173": 2.151, "O158": 2.262, "O204": 2.4}, "iao_charge": 1.5, "iao_charge_in_the_clean_stack": 1.56}], "new_bonds_angstrom": {"O92–Hf122": 2.39, "O97–Hf122": 2.49, "Hf131–O198": 2.24}, "broken_bonds_angstrom": {"O93–Hf137": 3.29, "Hf119–O125": 2.91, "O150–Hf202": 3.15, "Hf153–O198": 3.08}, "largest_move_of_a_host_atom_angstrom": {"within 5 Å": 0.65, "beyond": 0.7}, "included_correction_for_periodic_images_eV": 0.05, "near_atoms_angstrom": {"Ge67": [-0.73, 0.59, 0.7], "Ge59": [0.62, -0.84, -0.78], "Ge64": [-2.14, 2.04, -0.74], "Ge52": [2.03, 0.56, -2.24], "Ge68": [2.02, -2.25, 0.62], "Ge75": [0.5, 2.29, 2.04], "Ge80": [-2.23, -0.82, 2.07], "Ge51": [-0.77, -2.24, -2.23], "H216": [-0.8, 3.31, 1.46], "Ge66": [2.04, 3.42, 0.47], "Ge76": [3.39, -0.78, 2.01], "Ge60": [3.47, 1.98, -0.87], "Ge49": [-0.78, 3.41, -2.29], "Ge43": [0.64, 1.96, -3.68], "Ge73": [0.57, -3.67, 2.02], "Ge56": [-3.57, 0.64], "Ge72": [-3.62, -2.19, 0.52], "Ge82": [1.94, -5.17, 3.42], "O89": [5.11, 4.49], "O172": [1.38, 2.87, 6.17], "O93": [3.16, -4.59, 4.47], "Hf205": [-2.19, -0.94, 6.86], "Hf214": [3.37, -3.33, 6.08], "O211": [-4.5, 6.67], "O186": [3.61, 4.2, 6.13], "Hf137": [1.72, 4.81, 6.69], "Hf122": [-2.27, 5.07, 6.92], "O115": [-0.2, 4.79, 7.48], "O146": [-1.56, -4.38, 7.6], "O113": [-3.57, -2.63, 7.74], "O151": [-2.45, 3.4, 7.94], "O150": [-1.79, -1.09, 8.78], "O167": [2.16, 4.64, 8.66], "O175": [-3.98, -5.22, 7.63], "O195": [-4.46, 2.3, 8.89], "Hf202": [-2.93, -4.0, 9.19], "Hf119": [-2.73, 2.57, 9.85], "Hf166": [0.13, 4.47, 9.55], "Hf131": [-1.09, 10.64], "O159": [-2.65, 0.76, 10.71], "O198": [-1.55, -3.31, 10.5], "O208": [-4.14, -2.46, 10.04], "O125": [-1.92, 5.36, 9.64], "O204": [-1.23, 3.37, 11.06], "O192": [-3.78, 3.7, 11.19], "O156": [-3.97, -4.79, 10.85], "Hf153": [-2.51, 5.33, 11.59], "O173": [-0.42, -5.69, 12.0], "O158": [-2.59, -4.44, 13.2], "O178": [-2.6, 4.46, 13.48]}}, "higher_forms_without_the_electronic_search": {"HSE06": [{"eV_higher": 0.08, "net_spin_moment_mu_B": 0, "broken_bonds_angstrom": {"Ge56–Ge64": 2.83}}], "r²SCAN": [{"eV_higher": 0.17, "net_spin_moment_mu_B": 0, "new_bonds_angstrom": {"Ge64–H216": 1.63}}, {"eV_higher": 0.24, "net_spin_moment_mu_B": 0, "new_bonds_angstrom": {"Ge59–H216": 1.66}}, {"eV_higher": 0.3, "net_spin_moment_mu_B": 0, "broken_bonds_angstrom": {"Ge67–Ge80": 2.86}}, {"eV_higher": 0.62, "net_spin_moment_mu_B": 0, "new_bonds_angstrom": {"Ge64–H216": 1.71, "Ge67–H216": 1.68}, "broken_bonds_angstrom": {"Ge64–Ge67": 3.38}}]}}], "agreement_of_the_functionals": {"formation_energies_of_one_sign": "3 of 3"}, "run_times": ["r²SCAN relaxation in our DFT code (215 atoms): 202 s on 16 vCPUs (AMD EPYC).", "search of the defect's forms with the learned potential PET-MAD, 2 runs (216 atoms): 165 to 202 s each on 16 vCPUs (Intel Xeon).", "r²SCAN single point with a search for lower states in our DFT code (215 atoms): 225 s on 32 vCPUs (AMD EPYC).", "r²SCAN rough single points on the proposed forms in our DFT code, 4 runs (216 atoms): 131 to 308 s each on 16 vCPUs (AMD EPYC 9755, Intel Xeon 6975P-C).", "r²SCAN relaxation in our DFT code, 29 runs (215 to 216 atoms): 14 to 34 s each on one H100.", "relaxations with a learned potential, and not DFT, 6 runs (216 atoms): 6 to 25 s each on one shared H100.", "r²SCAN single point with a search for lower states in our DFT code, 4 runs (216 atoms): 18 to 19 s each on one H100.", "HSE06 relaxation in our DFT code (215 atoms): 27 s on one H200.", "HSE06 single point with a search for lower states in our DFT code (215 atoms): 64 s on one H200.", "HSE06 relaxation in our DFT code, 11 runs (216 to 431 atoms): 22 to 174 s each on one H100.", "HSE06 single point with a search for lower states in our DFT code, 4 runs (216 atoms): 67 to 68 s each on one H100.", "HISS single point with a search for lower states in our DFT code, 3 runs (216 atoms): 75 to 87 s each on one H100.", "HISS single point with a search for lower states in our DFT code (215 atoms): 97 s on one H200.", "TASK single point with a search for lower states in our DFT code, 3 runs (216 atoms): 18 to 32 s each on one H100.", "TASK single point with a search for lower states in our DFT code (215 atoms): 187 s on 32 vCPUs (AMD EPYC)."]}